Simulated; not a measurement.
{"formula": "TmBi2O4Br", "space_group": "P4/mmm", "property": "Seebeck coefficient against doping and temperature", "of": {"carriers": "electrons"}, "method": {"name": "Boltzmann equation at a constant relaxation time, on HSE06's bands without spin–orbit coupling, as our own script fitted them to its levels and r²SCAN's", "program": "Our DFT code and BoltzTraP2 26.3.1", "known_error": "In our only tests with gaps over 1 eV in r²SCAN, on three oxides and TiCoSb, whose gaps reach 2.2 eV, it fell short of all 14 measured coefficients, typically by a third. Those tests were with spin–orbit coupling. Our checks add no k-points between the lines that a note describes, so a value can occasionally be off by several times what they show, above all where many bands cross near an edge, as in a supercell."}, "notes": ["Each mass is that of one parabolic band with as many electrons and the same conductivity or Seebeck coefficient.", "The values without an axis are for grains of all orientations side by side.", "While one sign of carrier conducts, the coefficient depends on how the relaxation time changes with energy, and not on its length. The second set of values has scattering in proportion to the density of states, which in doped crystals missed measurements by more, nearly always falling short, and sometimes had the wrong sign.", "The highest power factor is sought among the dopings of 10¹⁷ to 10²¹ per cm³ that give the coefficient the carriers' own sign, and leave the Fermi level within 0.5 eV of the gap.", "Doping only moves the Fermi level in the static crystal's bands, which is crude at 10²¹ per cm³. Phonon drag and polarons are left out, and whether the crystal can be so doped or so heated isn't calculated.", "The remaining notes are on the crystal's structure and ground state.", "Tm is calculated as trivalent, with its 4f electrons held in the core, so their moment and levels are left out. Its PAW file is pslibrary's, regenerated with an added f projector that was set by agreement with VASP.", "Tm's empty 4f level may really lie below the conduction band, and narrow the gap.", "The gap in r²SCAN is typically 20 to 30% too narrow, by our tests.", "With spin–orbit coupling a gap in r²SCAN is usually too narrow, so it needn't be nearer the real one than the gap without.", "The ground state's values with spin–orbit coupling are our DFT code's without it, plus the changes that VASP finds in r²SCAN, since our DFT code can't add it with our PAW files that hold 4f electrons in the core."], "caution": "Some of these results are doubtful; see the notes after them.", "structure": {"cell": {"a": 3.848, "c": 9.235}, "sites": [["Tm", "1a", 0, 0, 0], ["Bi", "2h", 0.5, 0.5, 0.2661], ["O", "4i", 0, 0.5, 0.1452], ["Br", "1b", 0, 0, 0.5]], "relaxed_in": "r²SCAN", "starting_structure": "a measured one from the Crystallography Open Database"}, "values": {"net_doping_per_cm3": [1e+18, 1e+19, 1e+20, 1e+21], "seebeck_coefficient_microvolt_per_K": {"300 K": [-326, -146, -40, null], "600 K": [-417, -226, -77, null], "900 K": [-472, -277, -111, null]}, "seebeck_coefficient_with_scattering_by_density_of_states_microvolt_per_K": {"300 K": [-280, -108, -21, null], "600 K": [-368, -180, -44, null], "900 K": [-419, -226, -68, null]}, "seebeck_coefficient_by_axis_microvolt_per_K": {"a": {"300 K": [-326, -147, -40, null], "600 K": [-418, -227, -79, null], "900 K": [-474, -279, -114, null]}, "c": {"300 K": [-324, -144, -36, null], "600 K": [-413, -222, -69, null], "900 K": [-463, -268, -95, null]}}, "conductivity_over_relaxation_time_1e18_per_ohm_m_s": {"300 K": [0.11, 1.1, 9.6, null], "600 K": [0.1, 1.0, 9.4, null], "900 K": [0.1, 0.99, 9.2, null]}, "conductivity_over_relaxation_time_by_axis_1e18_per_ohm_m_s": {"a": {"300 K": [0.13, 1.3, 12, null], "600 K": [0.13, 1.2, 12, null], "900 K": [0.12, 1.2, 11, null]}, "c": {"300 K": [0.062, 0.61, 5.2, null], "600 K": [0.059, 0.58, 5.0, null], "900 K": [0.055, 0.55, 4.7, null]}}, "fermi_level_above_the_conduction_band_bottom_eV": {"300 K": [-0.03, 0.05, 0.27, null], "600 K": [-0.12, 0.01, 0.26, null], "900 K": [-0.23, -0.04, 0.24, null]}, "conductivity_mass_in_electron_masses": {"300 K": [0.26, 0.27, 0.29, null], "600 K": [0.27, 0.28, 0.3, null], "900 K": [0.28, 0.29, 0.31, null]}, "seebeck_mass_in_electron_masses": {"300 K": [0.27, 0.27, 0.29, null], "600 K": [0.28, 0.28, 0.29, null], "900 K": [0.28, 0.28, 0.29, null]}, "highest_power_factor_over_relaxation_time_1e10_W_per_m_K2_s": {"300 K": 2.3, "600 K": 6.4, "900 K": 11}, "doping_at_that_power_factor_per_cm3": {"300 K": 1e+19, "600 K": 4e+19, "900 K": 7e+19}, "seebeck_coefficient_at_that_power_factor_microvolt_per_K": {"300 K": -131, "600 K": -132, "900 K": -134}, "gap_of_these_bands_eV": 2.37}, "ground_state": {"method": "r²SCAN", "program": "our DFT code", "energy_above_hull_meV_per_atom": 0, "magnetic_order_without_4f_moments": "none"}, "notes_on_the_results": {"notes": ["The bands are r²SCAN's, corrected by a fit to HSE06's own levels at 58 k-points. Near the edges the fit misses a point that is left out of it by about 2 meV, on average.", "The bands have a gap of 2.37 eV, against a gap of 1.88 eV in r²SCAN. The 4f electrons of Tm are held in the core. That leaves out their moments, which would scatter the carriers, and their levels, which may lie in the gap and trap them.", "Within 0.3 eV of their bottom, the conduction bands have minima at Γ (one valley).", "These bands leave out spin–orbit coupling, which our DFT code can't give with the PAW files that we made to hold 4f in the core. It would change the coefficient wherever it splits or moves a band's edge. In VASP's r²SCAN, the bands have a gap of 1.68 eV with it, and a gap of 1.87 eV without.", "The sums count the calculated bands' states within 1.2 eV of the band edges, with BoltzTraP2's limit on the Fermi function's argument (fd._FD_XMAX) set to 60. For the second set, our script finds the mean squared velocity at each energy in bins of 0.005 meV, on up to eight randomly shifted k-meshes.", "BoltzTraP2 interpolated the bands from 455 k-points that symmetry leaves distinct, and misses further points near the edges by about 1 meV. The crystal's lattice planes lie up to 9.2 Å apart, so each k-point near a band edge was put on a line of 12 across the zone, at right angles to those planes. As a check, the sums were repeated with lines of half as many, and with a Fourier series that is smoother from one line to the next, each time with other random shifts. That changes the given tables of Seebeck coefficients and conductivities by 1% or less, with a coefficient's size taken as at least 86 μV/K and at most 500.", "A null Seebeck coefficient at one doping is where the Fermi level would lie over 0.5 eV beyond the gap, which wasn't calculated.", "The remaining notes are on the crystal's structure and ground state.", "The ground state's band edges weren't searched for again with spin–orbit coupling, so its gap with that may be too wide."]}, "run_times": {"this_property": ["Our DFT code, r²SCAN single point with band energies, 6 runs (8 atoms, 72 k-points): from 6 s (bands at 10 k-points) to 19 s (bands at 150 k-points) on 4 vCPUs (AMD EPYC), summing to 59 s.", "Gaussian-process model of a hybrid's correction to the bands, 3 runs: 1 to 2 s each on 4 vCPUs (AMD EPYC), summing to 5 s.", "Our DFT code, HSE06 single point with band energies, 2 runs (8 atoms, 36 k-points, light settings): 71 s (bands at 20 k-points) and 1.9 min (bands at 28 k-points) on 16 vCPUs (AMD EPYC).", "Our DFT code, r²SCAN single point with band energies, 2 runs (8 atoms, 72 k-points): 11 s (bands at 138 k-points) and 12 s (bands at 137 k-points) on 16 vCPUs (Intel Xeon).", "BoltzTraP2, band interpolation and Boltzmann transport, 3 runs (8 atoms, 4 bands): from 9 s (312 irreducible k-points) to 12 s (455 irreducible k-points) on 4 vCPUs (AMD EPYC), summing to 30 s.", "BoltzTraP2, band interpolation and search for valleys (8 atoms, 4 bands, 186 irreducible k-points): 4 s on 4 vCPUs (AMD EPYC).", "Together these used 63 vCPU-minutes."]}}